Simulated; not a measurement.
{"material": "amorphous Y₀.₇Hf₀.₃O₁.₂N₀.₃ on GaN", "family": "amorphous insulators on GaN and silicon carbide", "design": {"channel": "GaN", "host": "Y", "guest": "Hf", "share": 0.3, "nitrogen": 0.2}, "what": "one cell of amorphous Y₀.₇Hf₀.₃O₁.₂N₀.₃", "formula": "Hf12Y28N12O48", "method": "Quenched from the melt with the learned potential PET-MAD, which also gave the vibrations, and relaxed with its cell in r²SCAN (our DFT code). The gap with vibrations is from one snapshot, so its difference from the gap at rest is noisy. A gap is at Γ. It passes over one filled level for every 20 anions, and up to as many empty ones that are spread over fewer than ten atoms. The optical permittivity is from r²SCAN in VASP.", "check_against_measurements": {"summary": "Barriers for holes were compared with 18 photoemission values from three groups, mostly of simple oxides on GaN. A change of insulator within one group's values was 0.63 eV off, against 1.03 eV for predicting no change, but among the metal oxides alone it was hardly better than predicting no change. Barriers for electrons failed the same check (1.6 eV off, no better than no change), and oxynitrides, the interface's own dipole and the other properties are unchecked.", "properties": {"barrier for holes": {"bar": "missed, with an error in a change of 0.63 eV, where 0.5 was allowed and predicting no change gives 1.03", "least_change_taken_as_resolved": "0.65 eV"}}, "failed": {"barrier for electrons": "an error in a change of 1.63 eV, against a bar of 0.50 and 1.60 for predicting no change"}}, "known_limit": "Against 12 measured cases on GaN and SiC, ten of this method's conduction edges were within about 0.8 eV, as often high as low. MgO's was about 3 eV too low, and that of an oxide of Al and Ti 1.5 eV too high. So a change in the barrier for electrons between insulators was no better than predicting none.", "caveats": ["By our own rule, a cell is partly crystallised if its cations' strongest Bragg peak is over half a perfect crystal's. Glassy ones have 0.15 to 0.4 of it, and some lie between.", "The hybrid's gaps of these glasses can miss those of real films by about 2 eV either way. Silica's is 9.9 eV against a measured 8.9 (Afanas'ev and Stesmans, 2000), and MgO's barriers on GaN are 2.3 eV for holes and 0.1 for electrons, against a measured 1.2 and 2.8 (Supardan and colleagues, 2019)."], "quench_ps": 13.8, "partly_crystallised": false, "density_g_cm3": 6.289, "optical_permittivity_zz": 4.336, "gap_ev": {"r2scan": 3.41, "hse06": 4.182, "dielectric_dependent_pbe0": 4.756, "dielectric_dependent_pbe0_with_vibrations": 4.482}, "cations": {"Hf": {"anions_around": 5.5, "median_bond_angstrom": 2.106}, "Y": {"anions_around": 6.214, "median_bond_angstrom": 2.308}}, "largest_force_left_ev_angstrom": 0.05, "structure_from_learned_potential": {"lattice_angstrom": [[11.356, 0.0, 0.0], [0.0, 11.356, 0.0], [0.0, 0.0, 11.356]], "sites_fractional": [["O", 0.9433, 0.6708, 0.3421], ["Hf", 0.1261, 0.7593, 0.6468], ["Y", 0.9889, 0.0073, 0.682], ["O", 0.6375, 0.4564, 0.9321], ["Hf", 0.3107, 0.708, 0.4344], ["N", 0.3089, 0.3041, 0.7586], ["Y", 0.8023, 0.5738, 0.9773], ["Hf", 0.6279, 0.2796, 0.3575], ["O", 0.9544, 0.8126, 0.6343], ["Y", 0.4736, 0.678, 0.6744], ["Y", 0.2158, 0.0386, 0.9026], ["O", 0.2973, 0.8482, 0.9521], ["O", 0.2996, 0.1441, 0.5434], ["O", 0.1447, 0.6507, 0.5085], ["O", 0.82, 0.4694, 0.6184], ["Y", 0.1164, 0.4856, 0.4125], ["O", 0.9762, 0.1299, 0.2325], ["O", 0.3644, 0.3419, 0.2375], ["Y", 0.7271, 0.8087, 0.7682], ["O", 0.1384, 0.8957, 0.7758], ["O", 0.8509, 0.6725, 0.821], ["Y", 0.8537, 0.797, 0.4716], ["O", 0.3107, 0.7744, 0.6125], ["O", 0.8419, 0.2152, 0.7371], ["O", 0.5804, 0.5011, 0.6715], ["N", 0.6674, 0.2025, 0.2019], ["O", 0.1016, 0.9356, 0.0505], ["O", 0.0382, 0.1535, 0.5305], ["O", 0.1526, 0.7074, 0.1079], ["Y", 0.9898, 0.2691, 0.8618], ["Y", 0.2919, 0.8493, 0.1567], ["Y", 0.0025, 0.8033, 0.2153], ["O", 0.4015, 0.5735, 0.1164], ["O", 0.7673, 0.9943, 0.7054], ["O", 0.8607, 0.9413, 0.1435], ["O", 0.2414, 0.3585, 0.493], ["Y", 0.6963, 0.8424, 0.0971], ["O", 0.7055, 0.7032, 0.3717], ["Y", 0.5112, 0.0825, 0.1785], ["Y", 0.946, 0.3185, 0.232], ["O", 0.1638, 0.8782, 0.2973], ["O", 0.8531, 0.1895, 0.0001], ["O", 0.4721, 0.9086, 0.0902], ["Y", 0.7946, 0.0475, 0.3105], ["Hf", 0.1112, 0.0229, 0.387], ["O", 0.4991, 0.1433, 0.3661], ["Y", 0.64, 0.0803, 0.5791], ["Y", 0.6964, 0.3683, 0.7621], ["Hf", 0.18, 0.2497, 0.6361], ["O", 0.0999, 0.1747, 0.0049], ["Y", 0.7938, 0.591, 0.2468], ["Y", 0.1148, 0.7723, 0.928], ["O", 0.9308, 0.0144, 0.8825], ["Y", 0.4566, 0.5059, 0.2969], ["N", 0.5509, 0.2413, 0.6846], ["N", 0.0708, 0.3888, 0.6975], ["Y", 0.6672, 0.5596, 0.5111], ["Y", 0.5053, 0.5909, 0.961], ["N", 0.7506, 0.2012, 0.4548], ["N", 0.1104, 0.6311, 0.7788], ["O", 0.6352, 0.9456, 0.2481], ["N", 0.8813, 0.4325, 0.8652], ["Y", 0.5714, 0.8393, 0.4091], ["Hf", 0.2158, 0.4695, 0.8056], ["O", 0.148, 0.9371, 0.5406], ["O", 0.3732, 0.5487, 0.7873], ["Hf", 0.3423, 0.2298, 0.389], ["O", 0.9453, 0.3989, 0.3997], ["Y", 0.7083, 0.3087, 0.049], ["Hf", 0.9699, 0.0562, 0.0626], ["Y", 0.3319, 0.9734, 0.6226], ["Hf", 0.4771, 0.9007, 0.9125], ["Hf", 0.9436, 0.5316, 0.7386], ["Y", 0.2183, 0.5326, 0.1306], ["O", 0.2654, 0.5779, 0.3195], ["N", 0.3992, 0.0285, 0.8024], ["N", 0.2394, 0.1235, 0.2873], ["O", 0.7307, 0.9449, 0.4623], ["Hf", 0.4515, 0.1967, 0.83], ["O", 0.5045, 0.9413, 0.559], ["N", 0.4622, 0.6246, 0.4726], ["Y", 0.8961, 0.2892, 0.5504], ["N", 0.6644, 0.9457, 0.93], ["N", 0.542, 0.7491, 0.8436], ["O", 0.8761, 0.7051, 0.1002], ["O", 0.1163, 0.3945, 0.2226], ["Hf", 0.7606, 0.0808, 0.8646], ["O", 0.373, 0.1559, 0.015], ["O", 0.1153, 0.1351, 0.7602], ["O", 0.1904, 0.4277, 0.9699], ["O", 0.6718, 0.7314, 0.6031], ["Y", 0.2372, 0.243, 0.1277], ["O", 0.8345, 0.4375, 0.129], ["O", 0.9514, 0.9341, 0.3721], ["Y", 0.4347, 0.3881, 0.6208], ["O", 0.4812, 0.3601, 0.4385], ["O", 0.6503, 0.65, 0.0903], ["O", 0.6587, 0.461, 0.3297], ["O", 0.3922, 0.8179, 0.3241], ["O", 0.6274, 0.2067, 0.9049]]}, "structure_after_r2scan": {"lattice_angstrom": [[11.144, 0.211, -0.112], [0.211, 11.285, 0.184], [-0.112, 0.184, 11.698]], "sites_fractional": [["O", 0.9641, 0.6588, 0.3245], ["Hf", 0.1311, 0.7528, 0.6579], ["Y", 0.9777, 0.0165, 0.69], ["O", 0.6345, 0.4618, 0.9389], ["Hf", 0.303, 0.7394, 0.438], ["N", 0.314, 0.3072, 0.7588], ["Y", 0.7997, 0.5716, 0.984], ["Hf", 0.6209, 0.2791, 0.3499], ["O", 0.9632, 0.8275, 0.6286], ["Y", 0.4705, 0.6652, 0.6836], ["Y", 0.2114, 0.0303, 0.9039], ["O", 0.3027, 0.8405, 0.9581], ["O", 0.3125, 0.1649, 0.5478], ["O", 0.1303, 0.6718, 0.5078], ["O", 0.8156, 0.4751, 0.6302], ["Y", 0.0986, 0.5149, 0.4028], ["O", 0.9852, 0.1232, 0.2281], ["O", 0.3484, 0.3673, 0.233], ["Y", 0.7224, 0.8091, 0.7628], ["O", 0.1409, 0.8966, 0.7663], ["O", 0.852, 0.6759, 0.8296], ["Y", 0.8916, 0.7878, 0.4609], ["O", 0.311, 0.7735, 0.6235], ["O", 0.8336, 0.2239, 0.7332], ["O", 0.5651, 0.4846, 0.6656], ["N", 0.6507, 0.1921, 0.2046], ["O", 0.0735, 0.9225, 0.021], ["O", 0.0324, 0.1635, 0.5536], ["O", 0.1458, 0.692, 0.094], ["Y", 0.9845, 0.2599, 0.8588], ["Y", 0.3269, 0.7961, 0.1515], ["Y", 0.0055, 0.7961, 0.1921], ["O", 0.3951, 0.6074, 0.1287], ["O", 0.7671, 0.997, 0.7064], ["O", 0.856, 0.9445, 0.1421], ["O", 0.2197, 0.3661, 0.487], ["Y", 0.6939, 0.8422, 0.0997], ["O", 0.7303, 0.6928, 0.3916], ["Y", 0.495, 0.0608, 0.207], ["Y", 0.9441, 0.3144, 0.2496], ["O", 0.1772, 0.8839, 0.2396], ["O", 0.8396, 0.1878, 0.9971], ["O", 0.4864, 0.8971, 0.0883], ["Y", 0.7991, 0.0384, 0.311], ["Hf", 0.1349, 0.009, 0.3393], ["O", 0.4945, 0.1495, 0.3779], ["Y", 0.6451, 0.0807, 0.5711], ["Y", 0.6908, 0.3714, 0.7737], ["Hf", 0.1711, 0.2553, 0.6361], ["O", 0.0995, 0.1686, 0.0069], ["Y", 0.7933, 0.5834, 0.252], ["Y", 0.124, 0.7654, 0.9244], ["O", 0.9279, 0.0386, 0.8742], ["Y", 0.4496, 0.5257, 0.3102], ["N", 0.5583, 0.2207, 0.6909], ["N", 0.0684, 0.3891, 0.7104], ["Y", 0.6644, 0.5572, 0.5162], ["Y", 0.4995, 0.5981, 0.9707], ["N", 0.7543, 0.2029, 0.4449], ["N", 0.1117, 0.6249, 0.7809], ["O", 0.6396, 0.9335, 0.261], ["N", 0.8801, 0.4313, 0.8728], ["Y", 0.5843, 0.8295, 0.4266], ["Hf", 0.2247, 0.4611, 0.8194], ["O", 0.2093, 0.9231, 0.4762], ["O", 0.3715, 0.5555, 0.8193], ["Hf", 0.3301, 0.2467, 0.3855], ["O", 0.9288, 0.4145, 0.4021], ["Y", 0.6968, 0.3036, 0.0564], ["Hf", 0.9612, 0.0578, 0.0578], ["Y", 0.3381, 0.9801, 0.6177], ["Hf", 0.4816, 0.8986, 0.9123], ["Hf", 0.9411, 0.5301, 0.7484], ["Y", 0.2195, 0.521, 0.1404], ["O", 0.2571, 0.614, 0.3193], ["N", 0.3936, 0.0239, 0.8034], ["N", 0.2567, 0.1319, 0.2757], ["O", 0.7518, 0.9355, 0.4669], ["Hf", 0.448, 0.1891, 0.8339], ["O", 0.512, 0.9436, 0.5606], ["N", 0.4603, 0.642, 0.4729], ["Y", 0.8868, 0.2998, 0.5529], ["N", 0.6657, 0.9448, 0.9233], ["N", 0.5439, 0.7462, 0.8444], ["O", 0.8645, 0.7028, 0.105], ["O", 0.1022, 0.4054, 0.2317], ["Hf", 0.7474, 0.0867, 0.8569], ["O", 0.3728, 0.1514, 0.0088], ["O", 0.1211, 0.1366, 0.7627], ["O", 0.2102, 0.4171, 0.9831], ["O", 0.6563, 0.7205, 0.6134], ["Y", 0.2435, 0.2454, 0.1112], ["O", 0.827, 0.4275, 0.1376], ["O", 0.9707, 0.9196, 0.353], ["Y", 0.4362, 0.3575, 0.6123], ["O", 0.471, 0.3658, 0.4312], ["O", 0.6459, 0.6474, 0.1006], ["O", 0.649, 0.4643, 0.332], ["O", 0.4046, 0.8341, 0.3258], ["O", 0.6191, 0.2179, 0.9074]]}, "run_times": ["r²SCAN and HSE06 on the channel's crystal in our DFT code (4 atoms): 11 s on 16 vCPUs (Intel Xeon).", "melt, quench and vibrations of the glass with PET-MAD, 6 runs (100 atoms): 1,545 to 2,049 s each on 4 vCPUs (AMD EPYC).", "r²SCAN relaxation of the glass in our DFT code, 6 runs (100 atoms): 131 to 316 s each on 16 vCPUs (AMD EPYC, Intel Xeon).", "levels of the glass in our DFT code, once with HSE06 and twice with dielectric-dependent PBE0, 6 runs (100 atoms): 417 to 570 s each on 16 vCPUs (Intel Xeon).", "melt and quench of the insulator on the channel with PET-MAD, 10 runs (284 atoms): 1,032 to 2,130 s each on 16 vCPUs (AMD EPYC, Intel Xeon).", "r²SCAN relaxation of the stack in our DFT code, 10 runs (374 atoms): 495 to 1,016 s each on 16 vCPUs (AMD EPYC, Intel Xeon)."]}